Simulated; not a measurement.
{"formula": "Mn2TeSe3", "space_group": "Pm", "property": "magnetic moments under pressure", "method": {"name": "r²SCAN+rVV10, from cells of slightly less and more volume with the shape and atoms relaxed, at 0 K", "program": "dft", "known_error": "In our tests of r²SCAN on three strongly magnetic metals, the net moment's fall with pressure was within 12% of the measured one in two of them, but three times too small in YFe₂, and in 29 crystals whose d ln m/d ln V was 1 or more, another meta-GGA found no magnetic order in half, and typically differed by a factor of two in the rest."}, "notes": ["Its molecules, chains or layers are only weakly bound to one another, so the modulus, and any slope per GPa, is rough.", "The values leave out spin–orbit coupling.", "The remaining notes are on the crystal's structure and ground state.", "Without a U, r²SCAN+rVV10 can turn an insulating sulfide or selenide with moments into a metal, as r²SCAN did GaV₄S₈ in our tests, though most such metals had no gap in HSE06 either.", "r²SCAN+rVV10 can give a metal moments that are too large, or that the real one lacks, and can choose the wrong order.", "r²SCAN's large moments on Mn made several metals' volumes over 5% too large in our tests."], "values": {"log_moment_slope_with_log_volume": 0.36, "hydrostatic_bulk_modulus_GPa": 33.4}, "structure": {"cell": {"a": 6.346, "b": 3.644, "c": 5.757, "beta": 89.88}, "sites": [["Mn", "1a", 0, 0, 0], ["Mn", "1b", 0.4793, 0.5, 0.0057], ["Te", "1a", 0.6567, 0, 0.7233], ["Se", "1a", 0.3244, 0, 0.2478], ["Se", "1b", 0.1588, 0.5, 0.7596], ["Se", "1b", 0.8201, 0.5, 0.2232]], "relaxed_in": "r²SCAN+rVV10", "starting_structure": "a calculated one from the Open Quantum Materials Database"}, "ground_state": {"method": "r²SCAN+rVV10", "program": "dft", "energy_above_hull_meV_per_atom": 42, "magnetic_order": "ferromagnetic"}, "notes_on_the_results": {"notes": ["With 2% less and more volume (steps of 0.02 in ln V), and the shape and atoms relaxed, in the same magnetic order, the pressure changes by +0.75 and −0.58 GPa, which is a bulk modulus of 33.4 GPa. Each 1% of volume changes a by 0.13%, b by 0.10% and c by 0.78%, and the angles too.", "The integral of the spin density's size, which is 1.41 μB per atom, changes by −0.69% when squeezed and by +0.75% when stretched, so d ln m/d ln V is 0.36. The net moment changes by +0.016 and −0.029 μB per formula unit."]}, "run_times": {"this_property": ["r²SCAN+rVV10 relaxation in a fixed cell, 9 runs (6 atoms, 640 k-points, spin-polarised): from 27 s (2 steps) to 2.0 min (4 steps) on 16 vCPUs, summing to 11 min."]}}